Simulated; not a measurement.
{"formula": "BP", "space_group": "P6_3mc", "property": "phonon spectrum", "method": {"name": "harmonic phonons by finite displacements in r²SCAN", "program": "The DFT code for the forces and phonopy 4.13 for the interpolation, with our own scripts for the force constants and sums", "known_error": "In our tests of r²SCAN on insulators without moments, the highest optical frequency at Γ, without any longitudinal shift, was typically 1.3% from the measured one (91 crystals) and the entropy at 298 K 1.2% (62), with nine in ten within about 6 and 4%, but one soft polar mode was 30% too low."}, "notes": ["The force constants are from frozen waves at 8 distinct wavevectors, on a superlattice that is at least 10 Å across.", "The LO–TO splitting is from Born charges and ε∞ found by perturbation theory with r²SCAN.", "The optical frequencies at Γ are without the shift of the longitudinal modes.", "The sums over the modes are given whether or not the crystal survives to each temperature, and leave out anharmonicity and thermal expansion.", "An instability between the calculated wavevectors could be missed, as could a weak one to a uniform strain.", "The Debye temperature is that of a Debye spectrum with the same mean frequency, and can lie far from the usual one, which rests on the sound waves.", "The dispersion's lines are in the reciprocal axes of the conventional cell, and run from Γ up to the wave that doubles the primitive cell. A point with * is interpolated, which is least sure for the lowest branches, and can make a real mode imaginary. At ζ = 0 the longitudinal modes have their shift for that direction.", "The remaining notes are on the crystal's structure and ground state.", "A real form can lie above another if it is made at high pressure or temperature. DFT can also misrank two forms, as r²SCAN puts rutile above anatase, and hcp Co above bcc.", "The gap in r²SCAN is typically 20 to 30% too narrow, by our tests."], "structure": {"cell": {"a": 3.191, "c": 5.295}, "sites": [["B", "2b", "1/3", "2/3", 0], ["P", "2b", "1/3", "2/3", 0.3742]], "relaxed_in": "r²SCAN", "starting_structure": "a calculated one from the Materials Project"}, "values": {"has_imaginary_modes": false, "highest_frequency_cm-1": 819, "optical_frequencies_at_gamma_cm-1": [224, 224, 521, 769, 771, 771, 806, 815, 815], "highest_longitudinal_frequency_at_gamma_cm-1": 819, "frequencies_at_zone_boundary_cm-1": {"A": [176, 176, 176, 176, 362, 362, 790, 790, 790, 790, 795, 795], "M": [231, 314, 316, 416, 474, 475, 706, 714, 730, 762, 771, 809], "L": [284, 284, 307, 307, 518, 518, 730, 730, 737, 737, 786, 786]}, "dispersion_cm-1": {"(ζ, 0, 0)": {"ζ = 0": [0, 0, 0, 224, 224, 521, 769, 771, 771, 806, 815, 819], "ζ = 1/8*": [98, 115, 167, 252, 282, 509, 738, 759, 782, 796, 805, 813], "ζ = 1/4*": [196, 197, 296, 315, 389, 478, 699, 736, 765, 785, 786, 804], "ζ = 3/8*": [228, 279, 314, 421, 437, 469, 689, 718, 744, 771, 773, 807], "ζ = 1/2": [231, 314, 316, 416, 474, 475, 706, 714, 730, 762, 771, 809]}, "(ζ, ζ, 0)": {"ζ = 0": [0, 0, 0, 224, 224, 521, 769, 771, 771, 806, 815, 819], "ζ = 1/6": [225, 248, 324, 342, 398, 466, 688, 727, 762, 770, 789, 800], "ζ = 1/4*": [314, 331, 385, 414, 418, 447, 668, 700, 747, 754, 767, 802], "ζ = 1/3": [373, 373, 388, 421, 421, 444, 669, 669, 748, 748, 754, 801], "ζ = 1/2": [231, 314, 316, 416, 474, 475, 706, 714, 730, 762, 771, 809]}, "(0, 0, ζ)": {"ζ = 0": [0, 0, 0, 224, 224, 521, 769, 771, 771, 810, 815, 815], "ζ = 1/8*": [52, 52, 99, 222, 222, 510, 772, 772, 772, 809, 813, 813], "ζ = 1/4*": [100, 100, 195, 214, 214, 478, 776, 776, 779, 806, 807, 807], "ζ = 3/8*": [143, 143, 200, 200, 283, 428, 782, 782, 787, 799, 799, 802], "ζ = 1/2": [176, 176, 176, 176, 362, 362, 790, 790, 790, 790, 795, 795]}}, "density_of_states": {"bin_width_cm-1": 50, "percent_of_modes": [0, 0, 1, 2, 5, 10, 10, 7, 6, 9, 1, 0, 0, 4, 18, 24, 4]}, "mean_frequency_cm-1": 550, "mean_frequency_by_element_cm-1": {"B": 684, "P": 416}, "debye_temperature_of_the_mean_frequency_K": 1055, "widest_gap_cm-1": 145, "branch_groups": [{"branches": 6, "range_cm-1": [0, 521], "kinetic_energy_percent": {"P": 84, "B": 16}}, {"branches": 6, "range_cm-1": [666, 819], "kinetic_energy_percent": {"B": 84, "P": 16}}], "zero_point_energy_meV_per_atom": 102.3, "vibrational_free_energy_meV_per_atom": {"50 K": 102, "100 K": 102, "200 K": 99, "298 K": 92, "600 K": 41, "1000 K": -78}, "vibrational_entropy_J_per_K_mol_atoms": {"50 K": 0.1, "100 K": 0.9, "200 K": 4.9, "298 K": 9.6, "600 K": 22.4, "1000 K": 33.9}, "isochoric_heat_capacity_J_per_K_mol_atoms": {"50 K": 0.3, "100 K": 2.7, "200 K": 9.3, "298 K": 14.5, "600 K": 21.3, "1000 K": 23.5}, "isochoric_specific_heat_at_298_K_J_per_g_K": 0.692, "mean_on_site_force_constant_N_per_m": {"B": 316, "P": 368}, "rms_displacement_along_one_axis_at_298_K_Å": {"B": 0.06, "P": 0.052}, "rms_displacement_along_one_axis_at_0_K_Å": {"B": 0.051, "P": 0.039}, "rms_displacement_by_axis_at_298_K_Å": {"B": {"c": 0.06, "perpendicular to c": 0.06}, "P": {"c": 0.051, "perpendicular to c": 0.052}}}, "measured": ["Measured on BP (F-43m): Debye temperature 985 K.", "Measured on BP (zincblende, F-43m): Debye temperature 1025 K.", "Measured on BP (F-43m): heat capacity 31.34 J/(mol K) (300 K, handbook value).", "Measured on BP (cubic, F-43m): heat capacity 29.6 J/(mol K).", "Measured on BP (F-43m): heat capacity 29.6 J/(mol K) (300 K).", "Measured on BP (zinc blende, F-43m): highest zone-centre phonon 794 cm⁻¹ (300 K, Raman scattering).", "Measured on BP (zincblende, F-43m): standard entropy 26.8 J/(mol K) (298.15 K).", "Measured on BP (F-43m): standard entropy 27 J/(mol K).", "Measured on BP (zincblende, F-43m): zone-centre LO phonon 828.9 cm⁻¹ (298 K, Raman scattering).", "Measured on BP (zincblende, F-43m): zone-centre LO phonon 103.4 meV (300 K, Raman)."], "ground_state": {"method": "r²SCAN", "program": "dft", "energy_above_hull_meV_per_atom": 14, "magnetic_order": "none"}, "notes_on_the_results": {"notes": ["The zone's boundary is listed only where a wave doubles the cell. The softest mode there has 76% of its kinetic energy on P and 24% on B, and moves the atoms mostly perpendicular to c.", "The remaining notes are on the crystal's structure and ground state.", "The crystal lies 14 meV per atom above another structure of this formula, a measured one (COD 9008835) in space group F-43m."]}, "run_times": {"this_property": ["r²SCAN single point, 15 runs: from 5 s (4 atoms, 648 k-points) to 16 s (8 atoms, 324 k-points) on 4 vCPUs (AMD EPYC), summing to 2.9 min.", "r²SCAN single point, 9 runs: from 4 s (12 atoms, 6×6×6 k-mesh) to 12 s (24 atoms, 108 k-points) on 16 vCPUs (AMD EPYC), summing to 83 s.", "r²SCAN DFPT permittivity and Born charges with their ground state (4 atoms, 405 k-points, further k-points of its own for the field's response): 6 s on 4 vCPUs (AMD EPYC 9R45).", "phonopy, phonon spectrum and thermal properties from given force constants (4 atoms): 2 s on 4 vCPUs (Intel Xeon).", "phonopy, phonon density of states from given force constants (4 atoms): 1 s on 4 vCPUs (Intel Xeon).", "phonopy, phonon dispersion from given force constants (4 atoms): 1 s on 4 vCPUs (AMD EPYC).", "Together these used 34 vCPU-minutes."]}}